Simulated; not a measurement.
{"material": "amorphous Zn₅₁Sn₄₉ oxide", "nominal_atomic_percent": {"O": 59.84, "Sn": 19.68, "Zn": 20.48}, "how_its_cells_were_made": "The learned potential PET-MAD-S 1.6 cooled 6 melts of about 102 atoms (starting temperature 3200 to 3700 K) at 70 to 82 K/ps, with its pressure corrected to DFT's, to 45% of their starting temperature, and then to 300 K in a few ps. VASP, in r²SCAN+rVV10 without spin, then relaxed each glass's atoms and volume at 0 K. Springs kept the hot anions from pairing. So fast a quench leaves more disorder than a real glass has, and the composition may really crystallise or unmix.", "cell": "Number 6 of 6. One cell's values scatter about the glass's.", "atoms_in_the_cell": {"O": 61, "Sn": 20, "Zn": 21}, "structure": {"method": "A learned potential's quench, last relaxed in r²SCAN+rVV10 by our DFT code.", "cubic_cell_side_angstrom": 10.838, "positions_angstrom": {"O": [[3.8, 1.92, 1.39], [2.59, 7.8, 7.03], [4.08, 10.8, 7.22], [10.76, 8.39, 2.23], [4.89, 10.06, 2.75], [1.86, 9.9, 5.1], [10.49, 5.36, 3.63], [10.55, 0.93, 6.03], [0.57, 2.95, 0.25], [5.65, 0.46, 4.83], [8.04, 9.75, 5.51], [7.73, 1.49, 6.35], [6.06, 6.6, 7.45], [4.03, 8.77, 9.66], [0.04, 2.59, 8.48], [1.67, 5.65, 9.27], [5.99, 2.51, 3.08], [5.3, 2.73, 6.11], [9.15, 0.42, 8.98], [4.36, 6.52, 4.6], [7.85, 10.64, 3.0], [10.44, 10.74, 3.56], [7.51, 6.31, 9.67], [8.45, 2.37, 3.96], [5.03, 5.62, 1.92], [1.98, 2.71, 6.89], [5.03, 3.44, 9.62], [10.65, 7.9, 5.52], [8.19, 6.09, 1.95], [0.96, 5.14, 6.2], [6.03, 8.19, 0.48], [8.17, 6.81, 6.08], [4.56, 6.14, 9.61], [0.96, 8.24, 10.13], [7.02, 9.14, 8.64], [8.68, 3.67, 9.67], [10.23, 5.83, 0.22], [2.56, 10.25, 1.1], [3.11, 1.53, 4.5], [0.19, 0.43, 0.09], [1.29, 1.96, 2.55], [6.91, 4.06, 7.51], [2.86, 1.25, 9.75], [3.26, 7.75, 1.49], [1.26, 10.31, 8.27], [9.99, 8.54, 8.13], [5.43, 8.73, 5.68], [6.69, 4.94, 4.58], [0.46, 2.81, 4.64], [9.15, 4.13, 6.04], [2.83, 4.5, 4.15], [6.84, 3.99, 0.86], [6.83, 7.74, 3.64], [9.91, 5.83, 7.83], [3.57, 4.9, 6.88], [1.95, 7.08, 3.99], [1.94, 5.07, 1.73], [6.37, 1.13, 8.76], [8.2, 1.41, 0.44], [5.63, 0.02, 0.16], [8.9, 9.45, 0.12]], "Sn": [[7.45, 10.64, 10.05], [1.13, 3.97, 3.21], [5.77, 0.9, 6.82], [8.36, 5.1, 0.24], [8.91, 0.57, 4.8], [7.98, 5.66, 7.81], [1.92, 1.34, 0.74], [2.64, 6.24, 5.7], [4.4, 9.36, 0.88], [7.25, 3.25, 5.47], [10.73, 2.94, 6.53], [4.53, 1.21, 3.16], [6.45, 9.62, 4.13], [9.84, 2.02, 10.14], [10.09, 6.02, 5.6], [5.86, 7.65, 9.34], [6.18, 6.82, 5.35], [3.33, 6.21, 2.78], [10.52, 9.78, 9.61], [1.19, 0.88, 4.39]], "Zn": [[8.41, 8.82, 7.11], [1.63, 1.37, 8.21], [4.72, 1.68, 10.39], [0.82, 8.94, 6.87], [3.48, 3.2, 5.61], [7.6, 1.75, 2.23], [1.5, 8.56, 1.13], [9.44, 9.9, 1.95], [5.01, 4.78, 8.09], [1.97, 4.38, 7.94], [6.92, 2.94, 9.22], [3.19, 10.28, 8.86], [1.08, 4.78, 0.02], [3.6, 9.36, 5.97], [10.74, 6.79, 9.27], [5.06, 4.78, 0.16], [0.73, 8.65, 3.99], [6.57, 7.07, 1.89], [2.8, 7.24, 9.17], [6.33, 4.39, 2.73], [10.06, 6.62, 2.16]]}}, "density": {"method": "The volume that VASP's r²SCAN+rVV10 gave after the learned potential's quench.", "known_error": "It was 4% from the measured density (root mean square) in 45 oxide glasses and dense films.", "g_per_cm3": 6.16}, "thermal_conductivity": {"method": "Calculated by the harmonic theory of Allen and Feldman, in r²SCAN+rVV10 without spin, by our plane-wave PAW DFT code. That relaxed the cell's atoms again at its volume, to 0.003 eV/Å, and found its force constants by perturbation theory, at 500 eV and Γ. They were interpolated to 4×4×4 wavevectors, with the long-ranged forces of the Born charges. A mode's diffusivity sums its couplings to the others by the heat flux, and we gave that sum's delta function a Gaussian's standard deviation of 1 meV, which is four spacings of the lower half of the modes. The modes have Bose–Einstein statistics, and the structure is frozen at every temperature. Anharmonicity, the long free paths of sound waves, any electrons' heat and a film's interfaces are left out.", "known_error": "It usually reads low, and it failed its check on films. For about 55 bulk oxide glasses at room temperature, it gave a median 0.8 of the measured value, and 0.65 to 1.1 for eight in ten. About a quarter of those were measured as diffusivities, which we multiplied by our own heat capacities. For 19 oxide and nitride films the median was 0.8 too, but that range was 0.5 to 1.6, and it predicted the changes between one laboratory's films no better than assuming none. In–Zn and In–Ga–Zn oxides read 0.45 to 0.75, and no oxide of Hf or Zr could be checked. Other temperatures are nearly unchecked, and the cold values can be much lower still, as Si₃N₄'s was at 100 K.", "at_300_k_w_per_m_k": 0.808, "along_x_y_and_z_at_300_k_w_per_m_k": [0.796, 0.827, 0.802], "by_temperature_w_per_m_k": {"100 K": 0.442, "150 K": 0.588, "200 K": 0.689, "250 K": 0.759, "300 K": 0.808, "400 K": 0.867, "500 K": 0.899, "600 K": 0.918}}, "dielectric_response": {"method": "Perturbation theory in r²SCAN+rVV10 by our DFT code, on a shifted 2×2×2 mesh, with the ions' part from the harmonic modes at Γ. One soft mode can dominate that part in a cell.", "known_error": "These weren't themselves checked against measurements. In 356 oxide cells both constants were a median 2% above those of a method in VASP, whose static constant erred by about 25% against measured oxides. That one was 1.6 to 1.8 times too high for five of nine films with much La or Zr, and only 0.4 to 0.6 of the four highest measured constants, those of Nb₂O₅, SrTa₂O₆, LaLuO₃ and a bismuth borate.", "electronic_dielectric_constant": 4.23, "static_dielectric_constant": 12.8, "mean_born_charges_e": {"O": -2.05, "Sn": 3.96, "Zn": 2.18}}, "run_times": ["r²SCAN+rVV10 relaxation, perturbation theory with a field and Allen–Feldman sums in our DFT code (102 atoms): 690 s on 16 vCPUs (AMD EPYC)."]}